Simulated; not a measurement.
{"title": "A matched pair for the selective deposition of Mo: MoO₂Br₂, with SiMe₂(NMe₂)₂ as the inhibitor, on Mo(110) and on SiO₂", "precursor": "MoO₂Br₂ [dibromodioxomolybdenum]", "inhibitor": "SiMe₂(NMe₂)₂ [bis(dimethylamino)dimethylsilane]", "co-reactant": "H₂ [hydrogen]", "series": ["Selective deposition: each precursor, after SiMe₂(NMe₂)₂ [bis(dimethylamino)dimethylsilane], on two surfaces. The first is bare Mo(110), and the second is amorphous SiO₂ with 4.1 OH per nm²", "Selective deposition: MoO₂Br₂ [dibromodioxomolybdenum], after each inhibitor, on two surfaces. The first is bare Mo(110), and the second is amorphous SiO₂ with 4.1 OH per nm²"], "method": "Plane-wave PAW DFT, on periodic slabs. Learned potentials quenched any glass and proposed the poses and paths, and r²SCAN+rVV10 refined the lowest, so it gives the structures, bond lengths and charges. The other functionals' energies are single points on those structures, with hybrids only where the slab has a gap. A lower pose or path may exist, and only a few sorts of first reaction were searched. On a layer those were up to three sorts at what is left of the surface, and one attack on the inhibitor.", "known_errors": "Such calculations failed our test of whether they predict a measured selectivity. A kinetic rule, which we fixed beforehand, turned their energies into a call of growth on one surface, on the other, or with no selectivity. It was right for 22 of 50 published cases (44%), where always saying “no selectivity” is right for 25. Of the 25 selective cases it got 6 and had 3 backwards, and it called 9 of the other 25 selective. Where all the functionals agreed it was right for 19 of 38. On 24 further cases it got 11, as does that same guess. This tests the slabs, the energies and that rule together, and says nothing of any one energy's accuracy. The simpler comparisons of rates that are given here weren't tested themselves, and neither they nor the methods' agreement should be read as a forecast of whether or where a film grows. Each surface is one small, ideal patch, which is taken to stay as it is. A rate is that of the most reactive site that was found, however scarce, so a face with few such sites can seem as reactive as one with many. Steps, grain boundaries, dirt, later reactions, the precursor's decomposition in the gas and the growth of nuclei are left out, so a ratio of first steps' rates isn't a film's selectivity. This method's transition states missed our check against measurements: r²SCAN+rVV10 put 18 of 19, mostly of small molecules on silicon and metals, lower against the gas than experiments do, and was off by 0.38 eV on average (76% of their mean size, or 3.7 decades in a rate at 250 °C), and rev-vdW-DF2 by 0.30 eV (59%). A second check judged r²SCAN+rVV10's mean errors by pass marks that we fixed beforehand. Its measurements are mostly of small molecules, and its desorptions mostly of weakly bound ones, near 200 K. The 55 free-energy barriers to desorption from metals were 22% off, mostly too high, which passes, but is no better than guessing one value for all (rev-vdW-DF2 was 30% off, mostly too low, and misses). Without Au and Ag r²SCAN+rVV10's error is 32%, which would miss. The 31 on bare oxides and graphite were 18% off, which passes (rev-vdW-DF2 was 29% off, and misses). The 20 prefactors of desorption were 1.5 decades off, mostly too high, which only just passes, but is no better than guessing one value for all. The 16 free-energy barriers to a first reaction on metals were 26% off, mostly too low, which misses (rev-vdW-DF2 was 26% off, mostly too low, and misses). The 14 free-energy barriers to a layer's decomposition on metals were 51% off, mostly too high, which misses, and is no better than guessing one value for all (rev-vdW-DF2 was 50% off, and misses). The worst was four times too high, in a perfect layer that left its fragments no free site, and 3 more layers gave no value. The 10 chances that a precursor reacts at a collision were 4.2 decades off, too high in 8, which misses, and is no better than guessing one value for all (rev-vdW-DF2 was 4.0 decades off, too high in 8, and misses). About half of those references are our estimates from the dose that saturates a face, whereas the calculation is for its best site. The 12 chances that H₂ or CH₄ reacts at a collision with a metal were 1.6 decades off, too high in 12, which passes (rev-vdW-DF2 was 1.0 decades off, too high in 10, and passes). The 43 full layers' densities were 27% off, which misses. On metals the outcome was right for 42 of 43 molecules that react on heating, and 18 of 27 that leave whole, which misses. Another 5 of its slowest cases hadn't ended. No rate was checked for a precursor of Mo, Ru or Hf, on a native oxide, or for any precursor on a layer. The SiO₂ slab isn't in its lowest form. The values here count from the slab as it was prepared, unless they say otherwise.", "definitions": "Energies are electronic ones, in eV, with no zero-point term. A binding energy, a top and a reaction energy count from the surface and the molecule apart, and are negative where they lie lower. A reaction's top is its highest saddle, or what stands in for one, and its products may lie higher still. Its barrier is that top above the whole molecule's bound state, as it's given. No barrier was searched between that state and the gas or a path's start, so the desorption barrier is taken as the binding's size. A reaction's values are those of the site where its path was followed, and its product may lie lower at another. A table of the fastest reaction's rates takes each method's own fastest at each temperature. But on a layer each reaction's way in from the gas was followed too, and gives the top where it's the harder step. A layer's loss counts from the intact layer, with any co-reactant apart. It's that of one of the better-held molecules, so a weaker one may go sooner, and the last ones later. A method that has no value for it is given r²SCAN+rVV10's in the fates. Those and the uptakes are a freshly dosed layer's, before any co-reactant. A star marks what is bound to the surface, and ·H a molecule or ligand that has taken up a hydrogen.", "rates": {"about": "Rates are by transition-state theory, from each named method's energies on r²SCAN+rVV10's structures, with a value for each temperature. The spread is the range of the methods' logarithms. rev-vdW-DF2 and optB88-vdW are close kin, so their agreement shows little. Gases are ideal, with their translation, rigid rotation, symmetry number and spin. Calculated vibrations are r²SCAN+rVV10's harmonic ones, of the whole molecule and of the surface's light atoms that it engages. A small imaginary one counts as real, and any under 50 cm⁻¹ is raised to that. Vibrations from the clean face are r²SCAN+rVV10's harmonic ones for the same sort of state without the inhibitor, so they leave out any entropy that crowding takes. Estimated vibrations come from a rule of ours, which turns a gas's rigid motions into soft vibrations and is fitted to calculated ones, so their prefactors are only typical ones. On 919 calculated states, most of them outside that fit, it misses the free energy's thermal part by 12% on average (about 13-fold in a rate at 280 °C), and by far more with bulky ligands, so it's shifted to match a like calculated state where there is one. Every site is taken to cover 0.2 nm², to match the calculated one, to ignore its neighbours and to trap each molecule that strikes it while it's empty. Desorption follows from that by detailed balance. “At once” marks a constant over kT/h, about 10¹³ s⁻¹, where this theory fails and no spread is given. A reaction's rate is how fast an unreacted site is converted for good, if that were its only reaction. A product can fall back until its by-product leaves, or until a further step uses it up, which is assumed to take a second. Only the time that a site spends unreacted is counted, unless a reaction's note says otherwise, so a rate can exceed that step's. A reaction with no barrier, whose product lies below the bound molecule, is taken straight from the gas, with no wait as that molecule, so its rate is an upper limit. A layer's group that leaves as a molecule counts as lost only once it's in the gas. An H atom that splits off an arriving molecule on a metal is assumed not to return. The rate includes the wait for a molecule, so it can't exceed the collisions, and methods that all reach that limit may still differ on the barrier. Tunnelling, other conformers and a weakly bound molecule's free gliding are left out, so the spread isn't the whole error. These are single steps on an ideal face, and not rates of growth.", "celsius": [250, 400, 550], "pressures_Pa": {"precursor": 10, "inhibitor": 100, "co-reactant": 100}}, "surfaces": {"Mo(110)": {"is": "bare Mo(110)", "work_function_eV": {"r²SCAN+rVV10": 4.74}}, "SiO₂": {"is": "amorphous SiO₂ with 4.1 OH per nm²", "note": "This is one patch of 1.5 nm² of one glass, whose sites differ from each other and from other patches'. It has strained small rings, and hollows about 5 Å deep.", "slab's_band_edges_from_the_vacuum_eV": {"r²SCAN+rVV10": {"highest_filled": -8.15, "lowest_empty": -1.93}, "HSE06-D3(BJ)": {"highest_filled": -9.09, "lowest_empty": -1.75}}}}, "precursor_on_the_clean_surfaces": {"Mo(110)": {"cell": "1.12 nm², 64 atoms before the gas, 3×3 k-points and 540 eV", "doubts": ["Some of these results are doubtful; see the notes after them."], "whole_molecule": {"held_by": "4 bonds between its Mo and the face's Mo, 5 bonds between its O and the face's Mo and 5 bonds between its Br and the face's Mo", "shortest_distances_Å": {"its Mo to the face's Mo": 2.29, "its O to the face's Mo": 2.05, "its Br to the face's Mo": 2.72}, "its_most_stretched_bond": "Mo–O, by 23%", "bader_charge_of_the_bound_molecule_e": -2.35, "binding_energy_eV": {"r²SCAN+rVV10": -5.66, "rev-vdW-DF2": -5.09, "optB88-vdW": -5.04, "spread": "0.62 eV (11%)"}, "vibrations": "calculated", "desorption": {"log10_prefactor_per_second_at_400_C": 18.0, "log10_rate_constant_per_second": {"r²SCAN+rVV10": [-35.5, -23.5, -16.0], "rev-vdW-DF2": [-30.0, -19.3, -12.5], "optB88-vdW": [-29.5, -18.9, -12.2], "spread": [6.0, 4.6, 3.8]}}}, "fastest_reaction_by_r²SCAN+rVV10_at_400_C": {"equation": "MoO₂Br₂ → MoBr* + O* + O* + Br*, in which further bonds part too", "doubts": ["Some of these results are doubtful; see the notes after them."], "sort": "scission of its Mo–Br bond", "bader_charge_of_the_gas's_atoms_at_its_end_e": -2.98, "reaction_energy_eV": {"r²SCAN+rVV10": -6.62, "rev-vdW-DF2": -5.99, "optB88-vdW": -5.91, "spread": "0.71 eV (11%)"}, "vibrations": "calculated", "notes_on_the_results": {"doubts": ["No barrier was found on the path to its product, so its rate is an upper limit.", "Bonds other than its own changed too, and the energies include that.", "Its reaction energy is that of a lower form of the product, to which no way was calculated."]}}, "other_reactions": [{"equation": "MoO₂Br₂ → MoOBr₂* + O*", "doubts": ["Some of these results are doubtful; see the notes after them."], "r²SCAN+rVV10": {"reaction_energy_eV": -6.07}, "notes_on_the_results": {"doubts": ["At 400 °C its product mostly falls back.", "Its saddle is DFT's version of a proposed path's top, and wasn't joined to the reactants and the product, so a higher one may lie on the way."]}}], "notes_on_the_results": {"doubts": ["The bound molecule has a bond far longer than in the gas (Mo–O, by 23%), so it's only loosely called whole."]}}, "SiO₂": {"cell": "1.45 nm², 101 atoms before the gas, 1×1 k-points and 540 eV", "whole_molecule": {"held_by": "2 hydrogen bonds between its O and the face's H", "shortest_distances_Å": {"its O to the face's H": 1.87}, "bader_charge_of_the_bound_molecule_e": 0.04, "binding_energy_eV": {"r²SCAN+rVV10": -0.89, "rev-vdW-DF2": -0.82, "optB88-vdW": -1.07, "HSE06-D3(BJ)": -1.15, "ωB97M-V": -0.86, "spread": "0.33 eV (37%)"}, "vibrations": "calculated", "desorption": {"log10_prefactor_per_second_at_400_C": 17.6, "log10_rate_constant_per_second": {"r²SCAN+rVV10": [10.3, 11.9, 12.9], "rev-vdW-DF2": [10.9, 12.4, "at once"], "optB88-vdW": [8.6, 10.6, 11.8], "HSE06-D3(BJ)": [7.8, 10.0, 11.4], "ωB97M-V": [10.6, 12.1, 13.1], "spread": [3.1, 2.4, null]}}}, "fastest_reaction_by_r²SCAN+rVV10_at_400_C": {"equation": "O–H* + MoO₂Br₂ → O–MoO₂Br* + HBr", "sort": "exchange of its Br with the face's O–H", "lengths_at_its_top_Å": {"O–H, parting": 1.15, "H–Br, forming": 1.75, "Mo–O, forming": 2.05}, "reaction_energy_with_the_by_product_in_the_gas_eV": {"r²SCAN+rVV10": 0.16, "rev-vdW-DF2": 0.26, "optB88-vdW": 0.13, "HSE06-D3(BJ)": 0.12, "ωB97M-V": 0.05, "spread": "0.21 eV (131%)"}, "desorption_barrier_of_the_by_product_eV": {"r²SCAN+rVV10": 0.38, "rev-vdW-DF2": 0.34, "optB88-vdW": 0.39, "HSE06-D3(BJ)": 0.4, "ωB97M-V": 0.32, "spread": "0.08 eV (21%)"}, "vibrations": "calculated", "log10_prefactor_per_second_at_400_C": 12.6}, "other_reactions": [{"equation": "O–H* + MoO₂Br₂ → O–MoOBr₂(OH)*", "r²SCAN+rVV10": {"reaction_energy_eV": -0.39}, "notes_on_the_results": {"doubts": ["At 400 °C its product mostly falls back."]}}]}}, "inhibitor_on_the_clean_surfaces": {"Mo(110)": {"cell": "1.12 nm², 64 atoms before the gas, 3×3 k-points and 510 eV", "doubts": ["Some of these results are doubtful; see the notes after them."], "whole_molecule": {"held_by": "2 bonds between its N and the face's Mo, 2 bonds between its Si and the face's Mo and 2 bonds between its C and the face's Mo", "shortest_distances_Å": {"its N to the face's Mo": 2.25, "its Si to the face's Mo": 2.76, "its C to the face's Mo": 2.63}, "its_most_stretched_bond": "Si–N, by 16%", "bader_charge_of_the_bound_molecule_e": -0.75, "binding_energy_eV": {"r²SCAN+rVV10": -1.84, "rev-vdW-DF2": -1.55, "optB88-vdW": -1.46, "spread": "0.38 eV (21%)"}, "vibrations": "calculated", "desorption": {"log10_prefactor_per_second_at_400_C": 21.1, "log10_rate_constant_per_second": {"r²SCAN+rVV10": [3.5, 7.4, 9.9], "rev-vdW-DF2": [6.2, 9.6, 11.7], "optB88-vdW": [7.1, 10.3, 12.2], "spread": [3.6, 2.9, 2.3]}}}, "fastest_reaction_by_r²SCAN+rVV10_at_400_C": {"equation": "SiMe₂(NMe₂)₂ → C₆H₁₇N₂Si* + H*, by C–H scission", "doubts": ["Some of these results are doubtful; see the notes after them."], "sort": "scission of one of its C–H bonds", "lengths_at_its_top_Å": {"C–H, parting": 1.44}, "bader_charge_of_the_gas's_atoms_at_its_end_e": -1.15, "reaction_energy_eV": {"r²SCAN+rVV10": -2.79, "rev-vdW-DF2": -2.43, "optB88-vdW": -2.37, "spread": "0.42 eV (15%)"}, "vibrations": "calculated and estimated", "log10_prefactor_per_second_at_400_C": 13.3, "notes_on_the_results": {"doubts": ["Its reaction energy is that of a lower form of the product, to which no way was calculated."]}}, "other_reactions": [{"equation": "SiMe₂(NMe₂)₂ → SiMe₂(NMe₂)* + NMe₂*", "doubts": ["Some of these results are doubtful; see the notes after them."], "r²SCAN+rVV10": {"reaction_energy_eV": -2.49}, "notes_on_the_results": {"doubts": ["At 400 °C its product mostly falls back.", "On its path the molecule comes near its periodic image, so the values include that contact."]}}], "notes_on_the_results": {"doubts": ["The bound molecule comes within 3.0 Å of its periodic image, so its energy includes that contact."]}}, "SiO₂": {"cell": "1.45 nm², 101 atoms before the gas, 1×1 k-points and 540 eV", "whole_molecule": {"held_by": "2 hydrogen bonds between its N and the face's H", "shortest_distances_Å": {"its N to the face's H": 1.6}, "bader_charge_of_the_bound_molecule_e": 0.17, "binding_energy_eV": {"r²SCAN+rVV10": -1.3, "rev-vdW-DF2": -1.23, "optB88-vdW": -1.45, "HSE06-D3(BJ)": -1.28, "ωB97M-V": -1.21, "spread": "0.24 eV (18%)"}, "vibrations": "calculated", "desorption": {"log10_prefactor_per_second_at_400_C": 20.0, "log10_rate_constant_per_second": {"r²SCAN+rVV10": [8.5, 11.1, 12.7], "rev-vdW-DF2": [9.1, 11.5, 13.1], "optB88-vdW": [7.0, 9.9, 11.8], "HSE06-D3(BJ)": [8.6, 11.2, 12.8], "ωB97M-V": [9.3, 11.7, 13.2], "spread": [2.3, 1.8, 1.4]}}}, "fastest_reaction_by_r²SCAN+rVV10_at_400_C": {"equation": "O–H* + SiMe₂(NMe₂)₂ → O–SiMe₂(NMe₂)* + HNMe₂", "sort": "exchange of its NMe₂ with the face's O–H", "lengths_at_its_top_Å": {"O–H, parting": 1.95, "H–N, forming": 1.02, "Si–O, forming": 2.2}, "desorption_barrier_of_the_by_product_eV": {"r²SCAN+rVV10": 0.41, "rev-vdW-DF2": 0.37, "optB88-vdW": 0.54, "HSE06-D3(BJ)": 0.41, "ωB97M-V": 0.45, "spread": "0.17 eV (41%)"}, "vibrations": "calculated", "log10_prefactor_per_second_at_400_C": 11.3}}}, "inhibitor_layers": {"Mo(110)": {"form": "a layer of SiC₆H₁₇N₂ from SiMe₂(NMe₂)₂, held by C–Mo and N–Mo bonds (SiMe₂(NMe₂)₂ → SiC₆H₁₇N₂* + ½ H₂)", "doubts": ["Some of these results are doubtful; see the notes after them."], "molecules_in_the_cell": 3, "molecules_per_nm2": 2.0, "height_Å": 5.6, "bonds_to_the_face": {"C–Mo": {"for_each_molecule": 2.3, "mean_Å": 2.39}, "N–Mo": {"for_each_molecule": 1.7, "mean_Å": 2.5}}, "share_of_the_face_hidden_from_above": 0.94, "widest_opening_from_above_Å": 1.3, "widest_opening_with_one_missing_Å": 5.2, "energy_of_adding_the_first_eV": {"r²SCAN+rVV10": -2.08, "rev-vdW-DF2": -1.85, "optB88-vdW": -1.8, "spread": "0.28 eV (13%)"}, "loss_by_heat": {"equation": "C₆H₁₇N₂Si* → CH₂* + C₅H₁₅N₂Si*", "doubts": ["Only the scission of one of each molecule's Si–C bonds was searched. Its other bonds may part far sooner.", "Some of these results are doubtful; see the notes after them."], "reaction_energy_eV": {"r²SCAN+rVV10": -0.36, "rev-vdW-DF2": -0.3, "optB88-vdW": -0.18, "spread": "0.18 eV (50%)"}, "vibrations": "calculated and estimated", "log10_rate_of_crossing_its_top_per_molecule_per_second": {"r²SCAN+rVV10": [10.7, 11.2, 11.5], "rev-vdW-DF2": [11.1, 11.5, 11.7], "optB88-vdW": [10.3, 10.9, 11.2], "spread": [0.8, 0.6, 0.5]}, "notes_on_the_results": {"doubts": ["By r²SCAN+rVV10 at 400 °C its product mostly falls back, so its rate of crossing is an upper limit on its decomposing by this path.", "In C₆H₁₇N₂Si* → CH₂* + C₅H₁₅N₂Si* nothing was followed to the gas. Its products lie where the path ended, which may be far above their lowest places. So the molecule may decompose nearly as fast as it crosses that top."]}}, "notes_on_the_results": {"doubts": ["The program warned of the cell with 4 molecules (density in vacuum)."]}}, "SiO₂": {"form": "a layer of SiC₄H₁₂N from SiMe₂(NMe₂)₂, held by Si–O bonds, in place of some of the face's H (SiMe₂(NMe₂)₂ + H* → SiC₄H₁₂N* + C₂H₇N)", "molecules_in_the_cell": 3, "molecules_per_nm2": 2.1, "height_Å": 3.8, "bonds_to_the_face": {"Si–O": {"for_each_molecule": 1.0, "mean_Å": 1.68}}, "share_of_the_face_hidden_from_above": 0.74, "widest_opening_from_above_Å": 4.0, "widest_opening_with_one_missing_Å": 6.1, "face's_protons_left_in_the_cell": {"O–H": 3}, "energy_of_adding_the_first_eV": {"r²SCAN+rVV10": -1.47, "rev-vdW-DF2": -1.4, "optB88-vdW": -1.56, "HSE06-D3(BJ)": -1.49, "ωB97M-V": -1.41, "spread": "0.16 eV (11%)"}, "loss_by_heat": {"equation": "C₄H₁₂NOSi* + H* → C₄H₁₃NOSi", "doubts": ["Some of these results are doubtful; see the notes after them."], "reaction_energy_with_the_by_product_in_the_gas_eV": {"r²SCAN+rVV10": 2.52, "rev-vdW-DF2": 2.26, "optB88-vdW": 2.59, "HSE06-D3(BJ)": 2.54, "ωB97M-V": 2.56, "spread": "0.33 eV (13%)"}, "vibrations": "calculated", "log10_rate_per_molecule_per_second": {"r²SCAN+rVV10": [-6.6, -2.2, 0.6], "rev-vdW-DF2": [-4.9, -0.9, 1.7], "optB88-vdW": [-5.7, -1.5, 1.2], "HSE06-D3(BJ)": [-6.3, -2.0, 0.8], "ωB97M-V": [-6.3, -1.9, 0.8], "spread": [1.7, 1.3, 1.1]}, "notes_on_the_results": {"doubts": ["Another proposed path, which might be lower, came to nothing in DFT.", "A path with a saddle 0.22 eV lower was passed over, for its poorer product or its other stages.", "The layer is crowded, in that its weakest molecule gains 0.5 eV less than a lone one in r²SCAN+rVV10. Any one molecule's loss can relieve that, so a fast loss may only thin the layer."]}}, "loss_by_H₂": {"equation": "C₄H₁₂NSi* + H₂ → C₄H₁₃NSi + H*", "doubts": ["Some of these results are doubtful; see the notes after them."], "reaction_energy_with_the_by_product_in_the_gas_eV": {"r²SCAN+rVV10": 1.38, "rev-vdW-DF2": 1.21, "optB88-vdW": 1.52, "HSE06-D3(BJ)": 1.34, "ωB97M-V": 1.49, "spread": "0.31 eV (22%)"}, "vibrations": "calculated", "log10_rate_per_molecule_per_second": {"r²SCAN+rVV10": [-21.8, -16.1, -12.6], "rev-vdW-DF2": [-20.7, -15.3, -11.9], "optB88-vdW": [-21.9, -16.3, -12.7], "HSE06-D3(BJ)": [-21.4, -15.9, -12.3], "ωB97M-V": [-23.6, -17.5, -13.7], "spread": [2.9, 2.2, 1.8]}, "notes_on_the_results": {"doubts": ["The layer is crowded, in that its weakest molecule gains 0.5 eV less than a lone one in r²SCAN+rVV10. Any one molecule's loss can relieve that, so a fast loss may only thin the layer."]}}}}, "precursor_on_a_full_layer": {"Mo(110)": {"note": "These take the layer as given, though r²SCAN+rVV10 doesn't show it to stay at 250 or 400 or 550 °C.", "cell": "1.54 nm², with 166 atoms in the slab and its layer, 2×2 k-points and a cutoff of 540 eV", "doubts": ["Some of these results are doubtful; see the notes after them."], "not_searched": ["No further reaction was searched, since in the learned potential the precursor reacts freely with the face itself."], "whole_molecule": {"held_by": "the charge that it has traded with the surface, with no bond or hydrogen bond, going by distances", "shortest_distances_Å": {"its Mo to an inhibitor's H": 2.86}, "height_of_its_Mo_above_the_undisturbed_layer's_highest_heavy_atom_Å": 0.4, "bader_charge_of_the_bound_molecule_e": -0.85, "binding_energy_eV": {"r²SCAN+rVV10": -1.56, "rev-vdW-DF2": -1.24, "optB88-vdW": -1.48, "spread": "0.32 eV (21%)"}, "vibrations": "estimated", "desorption": {"log10_prefactor_per_second_at_400_C": 17.0, "log10_rate_constant_per_second": {"r²SCAN+rVV10": [3.3, 6.4, 8.3], "rev-vdW-DF2": [6.4, 8.8, 10.3], "optB88-vdW": [4.1, 7.0, 8.8], "spread": [3.1, 2.4, 2.0]}}}, "notes_on_the_results": {"doubts": ["The whole precursor binds more strongly once it has entered between the inhibitors, which is listed as a reaction.", "The bound precursor is partly or wholly an ion, with no bond to the face or the layer. Such ions repel, so this binding holds only for about one to a cell, and doesn't show that they would fill the sites. No hybrid checked that transfer of charge, which semilocal functionals tend to overstate."]}}, "SiO₂": {"note": "These take the layer as given, though r²SCAN+rVV10 doesn't show it to stay at 550 °C.", "cell": "1.45 nm², with 152 atoms in the slab and its layer, 1×1 k-points and a cutoff of 540 eV", "not_searched": ["The clean face's reaction O–H* + MoO₂Br₂ → O–MoOBr₂(OH)* wasn't searched here."], "whole_molecule": {"held_by": "bonding of its Mo to an inhibitor's N", "shortest_distances_Å": {"its Mo to an inhibitor's N": 2.38}, "height_of_its_Mo_above_the_undisturbed_layer's_highest_heavy_atom_Å": 1.9, "bader_charge_of_the_bound_molecule_e": -0.2, "binding_energy_eV": {"r²SCAN+rVV10": -0.86, "rev-vdW-DF2": -0.7, "optB88-vdW": -0.83, "HSE06-D3(BJ)": -0.81, "spread": "0.16 eV (19%)"}, "vibrations": "estimated", "desorption": {"log10_prefactor_per_second_at_400_C": 18.1, "log10_rate_constant_per_second": {"r²SCAN+rVV10": [10.0, 11.9, 13.0], "rev-vdW-DF2": [11.5, 13.0, "at once"], "optB88-vdW": [10.2, 12.0, 13.1], "HSE06-D3(BJ)": [10.5, 12.2, "at once"], "spread": [1.5, 1.1, null]}}}, "fastest_reaction_by_r²SCAN+rVV10_at_400_C": {"equation": "O–H* + MoO₂Br₂ → O–MoO₂Br* + HBr", "doubts": ["Some of these results are doubtful; see the notes after them."], "sort": "exchange of its Br with the face's O–H", "lengths_at_its_top_Å": {"O–H, parting": 1.42, "H–Br, forming": 1.53, "Mo–O, forming": 2.04}, "reaction_energy_with_the_by_product_in_the_gas_eV": {"r²SCAN+rVV10": -0.08, "rev-vdW-DF2": 0.06, "optB88-vdW": -0.1, "HSE06-D3(BJ)": -0.08, "spread": "0.16 eV"}, "desorption_barrier_of_the_by_product_eV": "The products lie under 0.1 eV higher apart than where the path ended, which may be a strained state.", "vibrations": "from the clean face and estimated", "log10_prefactor_per_second_at_400_C": 13.2, "notes_on_the_results": {"doubts": ["Its saddle is so flat that the precursor's and the reacting atoms' vibrations show no unstable mode, so it may be only a shoulder."]}}, "other_reactions": [{"equation": "O–[C₄H₁₂NSi]* + MoO₂Br₂ → O–MoOBr₂(O[C₄H₁₂NSi])*, where the inhibitor's group is in square brackets", "r²SCAN+rVV10": {"reaction_energy_eV": -0.31}, "notes_on_the_results": {"doubts": ["At 400 °C its product mostly falls back."]}}]}}, "precursor_on_a_layer_with_one_molecule_missing": {"Mo(110)": {"note": "These take the layer as given, though r²SCAN+rVV10 doesn't show it to stay at 250 or 400 or 550 °C.", "cell": "1.54 nm², with 140 atoms in the slab and its layer, 2×2 k-points and a cutoff of 540 eV", "not_searched": ["No further reaction was searched, since in the learned potential the precursor reacts freely with the face itself."], "whole_molecule": {"held_by": "bonding of its Mo to the face's Mo, bonding of its O to the face's Mo and bonding of its Br to the face's Mo", "shortest_distances_Å": {"its O to the face's Mo": 2.07, "its Mo to the face's Mo": 2.34}, "height_of_its_Mo_above_the_undisturbed_layer's_highest_heavy_atom_Å": -2.8, "bader_charge_of_the_bound_molecule_e": -2.44, "binding_energy_eV": {"r²SCAN+rVV10": -5.97, "rev-vdW-DF2": -5.43, "optB88-vdW": -5.55, "spread": "0.54 eV (9%)"}, "vibrations": "estimated", "desorption": {"log10_prefactor_per_second_at_400_C": 18.2, "log10_rate_constant_per_second": {"r²SCAN+rVV10": [-38.2, -25.6, -17.6], "rev-vdW-DF2": [-33.0, -21.6, -14.3], "optB88-vdW": [-34.2, -22.5, -15.1], "spread": [5.2, 4.0, 3.3]}}}, "fastest_reaction_by_r²SCAN+rVV10_at_400_C": {"equation": "MoO₂Br₂ → MoO₂Br* + Br*", "doubts": ["Some of these results are doubtful; see the notes after them."], "sort": "scission of its Mo–Br bond", "lengths_at_its_top_Å": {"Mo–Br, parting": 2.83}, "reaction_energy_eV": {"r²SCAN+rVV10": -6.3, "rev-vdW-DF2": -5.63, "optB88-vdW": -5.67, "spread": "0.67 eV (11%)"}, "vibrations": "from the clean face and estimated", "log10_prefactor_per_second_at_400_C": 13.2, "notes_on_the_results": {"doubts": ["By r²SCAN+rVV10 at 400 °C its product mostly falls back, so its rate rests on the assumed further step, and would be higher if that is quicker, as when its parts move apart on the metal or one of them desorbs.", "Its saddle wasn't followed down to the reactants and the products.", "Other bonds changed too, or an inhibitor was pushed up, and the energies include that."]}}}, "SiO₂": {"note": "These take the layer as given, though r²SCAN+rVV10 doesn't show it to stay at 550 °C.", "cell": "1.45 nm², with 135 atoms in the slab and its layer, 1×1 k-points and a cutoff of 540 eV", "doubts": ["Some of these results are doubtful; see the notes after them."], "not_searched": ["The clean face's reaction O–H* + MoO₂Br₂ → O–MoOBr₂(OH)* wasn't searched here."], "whole_molecule": {"held_by": "bonding of its Mo to an inhibitor's N", "shortest_distances_Å": {"its Mo to an inhibitor's N": 2.37}, "height_of_its_Mo_above_the_undisturbed_layer's_highest_heavy_atom_Å": 0.7, "bader_charge_of_the_bound_molecule_e": -0.21, "binding_energy_eV": {"r²SCAN+rVV10": -0.78, "rev-vdW-DF2": -0.61, "optB88-vdW": -0.77, "HSE06-D3(BJ)": -0.79, "spread": "0.18 eV (23%)"}, "vibrations": "estimated", "desorption": {"log10_prefactor_per_second_at_400_C": 17.9, "log10_rate_constant_per_second": {"r²SCAN+rVV10": [10.4, 12.1, 13.1], "rev-vdW-DF2": [12.0, "at once", "at once"], "optB88-vdW": [10.5, 12.2, 13.2], "HSE06-D3(BJ)": [10.3, 12.0, 13.0], "spread": [1.7, null, null]}}}, "fastest_reaction_by_r²SCAN+rVV10_at_400_C": {"equation": "O–H* + MoO₂Br₂ → O–MoO₂Br* + HBr", "doubts": ["Its way in between the inhibitors wasn't followed all the way from the gas, and may have a higher point.", "Some of these results are doubtful; see the notes after them."], "sort": "exchange of its Br with the face's O–H", "lengths_at_its_top_Å": {"O–H, parting": 1.47, "H–Br, forming": 1.53, "Mo–O, forming": 2.03}, "reaction_energy_with_the_by_product_in_the_gas_eV": {"r²SCAN+rVV10": -0.14, "rev-vdW-DF2": 0.0, "optB88-vdW": -0.2, "HSE06-D3(BJ)": -0.15, "spread": "0.20 eV (143%)"}, "vibrations": "from the clean face and estimated", "log10_prefactor_per_second_at_400_C": 12.9, "notes_on_the_results": {"doubts": ["Its saddle wasn't followed down to the reactants and the products.", "Its saddle is so flat that the precursor's and the reacting atoms' vibrations show no unstable mode, so it may be only a shoulder.", "The search met a form of the layer that lies 0.30 eV below the one that it was given, and its energies count from that."]}}, "other_reactions": [{"equation": "O–[C₄H₁₂NSi]* + MoO₂Br₂ → O–MoOBr₂(O[C₄H₁₂NSi])*, where the inhibitor's group is in square brackets", "doubts": ["Some of these results are doubtful; see the notes after them."], "r²SCAN+rVV10": {"reaction_energy_eV": -0.6}, "notes_on_the_results": {"doubts": ["At 400 °C its product mostly falls back.", "Its saddle wasn't followed down to the reactants and the products.", "The search met a form of the layer that lies 0.30 eV below the one that it was given, and its energies count from that."]}}, {"equation": "O–H* + MoO₂Br₂ → O–MoO₂Br* + HBr, at another place", "r²SCAN+rVV10": {"reaction_energy_with_the_by_product_in_the_gas_eV": 0.18}, "notes_on_the_results": {"doubts": ["The search met a form of the layer that lies 0.30 eV below the one that it was given, and its energies count from that."]}}], "notes_on_the_results": {"doubts": ["The search met a form of the layer that lies 0.30 eV below the one that it was given, and its energies count from that.", "D3's coefficients for Mo switch near these structures, by a step of about 0.09 eV for each such atom, so HSE06-D3(BJ)'s values are less sure."]}}}, "comparison": {"about": "These are calculated steps on ideal slabs, and no forecast of whether or where a film grows, even where the methods agree. A rule that we built on such steps called 22 of 50 published cases of selective deposition rightly (44%), where always saying “no selectivity” gets 25. What follows comes from the same states as the rates above. The precursor's uptake is how often an empty site gains it for at least a second. Where the bound molecule stays that long, every collision is assumed to count, less any that a calculated saddle before that state turns back. Otherwise it's the collisions times the chance of its likeliest reaction that leaves its central atom there. It has a range where a product can fall back or carry that atom off, or where the whole molecule, if it ignored its neighbours, would fill most sites but leaves within a second, as the further step that uses that state up takes a second or no time. Where r²SCAN+rVV10 has a by-product leave within that second, its calculated exit is the further step, and gives no range. By our own criterion the inhibitor stays where a lone molecule takes the layer's form within 100 s at 100 Pa, and then can't return to the gas within a second. A form that loses an H to a metal, or an acidic one to a bare metallic nitride's N or a metal's adsorbed O (whose hop to the metal is assumed), stays instead unless it's over 0.2 eV uphill in free energy, with that H adsorbed or gone as H₂ at 0.1 Pa, and always where we lack the H's energy. The layer is then taken to be complete, unless heat removes one of its molecules, or takes one over the top of a scission on a metal (other than a β hydrogen's), within a second, which may only thin it, and the precursor then has no rate. Nor has it where a form that wouldn't last crosses such a top, or loses one of two fragments other than H, sooner than it returns to the gas. Otherwise, where no form stays the surface is taken to be clean, though a few molecules may still break there, and where only another form does, whose layer wasn't calculated, the precursor has no rate. A layer is full by our own cut-off on what a further molecule gains, and a missing molecule's site is as it was before the inhibitor came. Further bonds, cross-links and reactions of a molecule's leftover ligands are left out, and only a few sorts of loss were searched. A form that has given off a by-product is assumed not to return, though on a hydroxylated oxide it might, by taking a neighbouring OH's proton.", "the_inhibitor's_fate": {"Mo(110)": {"note": "These leave out a possible way of decomposing, which wasn't searched.", "r²SCAN+rVV10": ["thins or decomposes", "thins or decomposes", "thins or decomposes"], "rev-vdW-DF2": ["thins or decomposes", "thins or decomposes", "thins or decomposes"], "optB88-vdW": ["thins or decomposes", "thins or decomposes", "thins or decomposes"]}, "SiO₂": {"r²SCAN+rVV10": ["stays", "stays", "thins or decomposes"], "rev-vdW-DF2": ["stays", "stays", "thins or decomposes"], "optB88-vdW": ["stays", "stays", "thins or decomposes"], "HSE06-D3(BJ)": ["stays", "stays", "thins or decomposes"], "ωB97M-V": ["stays", "stays", "thins or decomposes"]}}, "log10_of_the_precursor's_uptake_on_Mo(110)_over_that_on_SiO₂": {"without the inhibitor": {"r²SCAN+rVV10": ["2.2 to 4.6", "2.8 to 4.7", "3.2 to 4.7"], "rev-vdW-DF2": ["3.4 to 6.5", "3.8 to 6.2", "4.0 to 6.0"], "optB88-vdW": ["2.3 to 5.2", "2.9 to 5.1", "3.2 to 5.1"], "spread": [1.9, 1.5, 1.3]}}, "at_400_C": {"the inhibitor": "By r²SCAN+rVV10, on Mo(110) the inhibitor thins or decomposes, and on SiO₂ it stays. On Mo(110) heat breaks up a better-held molecule of the layer in very roughly 10^-11 s (C₆H₁₇N₂Si* → CH₂* + C₅H₁₅N₂Si*, -0.4 eV), though its fragments may rejoin. What that leaves can differ from the calculated gap. On SiO₂ heat removes a better-held molecule of the layer in very roughly 10^2 s (C₄H₁₂NOSi* + H* → C₄H₁₃NOSi, +2.5 eV), which may only thin it, as it's crowded. What that leaves can differ from the calculated gap. On SiO₂ one more molecule would still lower the free energy, by up to 0.5 eV, so a real layer may be denser, and may block better. On SiO₂ each of its molecules keeps a reactive group on its Si, whose further reactions are left out.", "without the inhibitor": "By r²SCAN+rVV10, on Mo(110) the precursor binds by 5.7 eV and stays, and is assumed to be taken up at every collision, which is an upper limit, as any barrier on its way in is left out. On Mo(110) its bound state already has a bond far longer than in the gas, and so is partly reacted. On SiO₂ the precursor is taken up by reacting (O–H* + MoO₂Br₂ → O–MoO₂Br* + HBr), at about 10^-1 s⁻¹, or at about 10^1 s⁻¹ if the product of another path (O–H* + MoO₂Br₂ → O–MoOBr₂(OH)*), which can fall back, is used up at once. Its calculated uptake is at least tenfold faster on Mo(110) by all 3 methods."}}, "run_times": {"about": "Measured hours of all the calculations that this pair draws on, most of which other records share. A card is a GPU.", "programs": ["dft", "dft", "PET-MAD-S 1.6.0", "simple-dftd3 1.7"], "r²SCAN+rVV10": {"core_hours": 1437.38, "card_hours": 1.34}, "rev-vdW-DF2": {"core_hours": 131.49}, "optB88-vdW": {"core_hours": 131.56}, "HSE06-D3(BJ)": {"core_hours": 40.68, "card_hours": 0.1}, "ωB97M-V": {"core_hours": 26.39, "card_hours": 0.18}, "searches, and other runs": {"core_hours": 545.73, "card_hours": 0.23}}}